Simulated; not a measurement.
{"formula": "Ba2Sb2O5", "space_group": "P2_1/c", "property": "lattice thermal conductivity", "of": {"temperature_K": 300}, "method": {"name": "the phonons' Boltzmann equation with three-phonon, four-phonon and isotope scattering, and wave-like tunnelling between branches, on forces from r²SCAN", "program": "The DFT code, phono3py 4.13 and FourPhonon 1.3, with our own scripts for the force constants", "known_error": "In our tests near 300 K, some in PBEsol, crystals that were too anharmonic for this method or had imaginary modes came out at 0.3 to 4 times the measured value."}, "notes": ["The crystal is taken as perfectly ordered, and any mixing of its elements on one kind of site, as in a solid solution, would usually lower the conductivity, and greatly if their masses differ widely.", "Wavevectors q are in the reciprocal axes of the conventional cell.", "The values leave out spin–orbit coupling.", "The remaining notes are on the crystal's structure and ground state.", "The gap in r²SCAN is typically 20 to 30% too narrow, by our tests."], "caution": "Some of these results are doubtful; see the notes after them.", "values": {"conductivity_W_per_m_K": null}, "structure": {"cell": {"a": 7.213, "b": 7.579, "c": 5.968, "beta": 95.42}, "sites": [["Ba", "4e", 0.3572, 0.0764, 0.2391], ["Sb", "4e", 0.1365, 0.6149, 0.242], ["O", "2a", 0, 0, 0], ["O", "4e", 0.3087, 0.0808, 0.7179], ["O", "4e", 0.3145, 0.7409, 0.4568]], "relaxed_in": "r²SCAN", "starting_structure": "a guess, made by putting other elements into another crystal's structure, and relaxing or resizing it with learned potentials"}, "ground_state": {"method": "r²SCAN", "program": "dft", "energy_above_hull_meV_per_atom": 52, "magnetic_order": "none"}, "notes_on_the_results": {"notes": ["The conductivity isn't settled, since at 300 K the calculated widths of its phonons are on average 9.1% of their frequencies, and we trust this perturbation theory only up to 8%. Without four-phonon scattering, whose calculated rates are unsure once they are so high, the mean width would be 5.8%. The fitted force constants give no imaginary phonon.", "The solution itself came to 0.90 W/(m K), as a mean over directions. That and the figures below may be far off, and count as no values. In our tests, crystals that were too anharmonic mostly came out at 0.4 to 0.9 times their measured conductivities, but CuI at 4 times. The force constants were fitted to the forces in 78 randomly displaced supercells, with Born charges found by perturbation theory with r²SCAN.", "By direction, the solution came to 0.90 W/(m K) along a, 0.95 along b and 0.90 along c, and its principal values are 0.69, 0.95 and 1.06. The lowest lies 42° from the normal to b and c.", "The heat capacity is 1.97 MJ/(m³ K). In displacements as large as classical thermal motion's, the cubic forces are 18% of the harmonic ones. The strongest bonds set that figure, which says little of a loosely held atom. Over all the modes, most of which carry little heat, the phonons' widths are on average 9.1% of their frequencies, and would be 5.8% without four-phonon scattering. Four-phonon collisions make 30% of the scattering of those that carry the heat.", "Half of the heat is carried by phonons below 56 cm⁻¹, and nine tenths below 339, in a spectrum that reaches 674 and whose widest gap runs from 391 to 459. Half is carried by free paths of over 1.3 nm, in modes that hold 3.4% of the heat capacity. Half is carried by phonons that are faster than 1.8 km/s, and half by those that live longer than 0.94 ps. These medians follow whichever modes still carry the heat, so more scattering can raise them.", "By frequency, in steps of 50 cm⁻¹ from zero, the shares of the heat are 46, 19, 8, 4, 3, 6, 6, 3, 0 and 1%, with 4% above 500. By branch, counted from the lowest at each wavevector, the first 6 carry 15, 16, 16, 4, 2 and 2%, and the other 48 together 44%.", "These are the 8 modes with the largest shares of the heat on this mesh of 441 wavevectors, each with its number of equivalent wavevectors, its frequency, speed and lifetime, and their joint share: branch 3 at q = (0, 1/7, 0), ×2, 29 cm⁻¹, 4.3 km/s, 8.8 ps, 3.7%; branch 3 at q = (1/7, 0, 0), ×2, 29 cm⁻¹, 4.2 km/s, 5.1 ps, 2.2%; branch 3 at q = (1/7, 1/7, 0), ×4, 36 cm⁻¹, 3.7 km/s, 3.5 ps, 1.9%; branch 2 at q = (0, 0, 1/9), ×2, 15 cm⁻¹, 2.5 km/s, 13 ps, 1.8%; branch 3 at q = (0, 1/7, 1/9), ×4, 36 cm⁻¹, 4.0 km/s, 2.6 ps, 1.6%; branch 2 at q = (1/7, 1/7, 0), ×4, 24 cm⁻¹, 2.5 km/s, 6.1 ps, 1.5%; branch 1 at q = (0, 1/7, 0), ×2, 10 cm⁻¹, 1.6 km/s, 25 ps, 1.4%; branch 1 at q = (1/7, 0, 1/9), ×2, 18 cm⁻¹, 2.1 km/s, 17 ps, 1.4%. The modes nearest Γ also stand for the longer waves that the mesh misses, so their shares, and those of the lowest frequencies, depend on the mesh. The four-phonon rates are sampled at random, so the lifetime and share of a mode that is scattered mostly that way can be far off.", "It would be 26% higher without four-phonon scattering, the same with one isotope of each element, and the same by relaxation times, which treat every collision as resisting the flow. Tunnelling between modes gives 49% of it, or 0.44 W/(m K), which is left out of the shares of the heat above. Our own correction for the longest sound waves, which phono3py's mesh samples poorly, gives 5% of the conductivity. In grains of 100 nm, whose walls scatter every phonon, it is 0.87 W/(m K), or 97% as much. That includes 0.44 W/(m K) of tunnelling, which was calculated again with the walls' scattering added to the modes' widths. Of the heat in those grains, tunnelling aside, half is carried below 63 cm⁻¹ and nine tenths below 343, and the lowest three branches carry 44%. With tunnelling, the conductivity within such a grain is 0.87 W/(m K) along a, 0.91 along b and 0.87 along c. Tunnelling isn't calculated again for the mean values without four-phonon scattering and with one isotope of each element, but is held at 0.44 W/(m K).", "By the fitted force constants, the lowest optical mode at Γ is 40 cm⁻¹, moving the atoms mostly along a, with 54% of its kinetic energy on Ba, 33% on Sb and 14% on O; and the lowest mode of the waves that double the cell, at q = (0, 1/2, 0), is 29 cm⁻¹, moving the atoms mostly along a, with 53% of its kinetic energy on Ba, 36% on Sb and 11% on O. Under 40 cm⁻¹ the fit can be off by tens of cm⁻¹, and can hide a weak instability. A mode can be low because its atoms are heavy, so these shares needn't show which atom is held most loosely.", "At 300 K its phonons are strongly damped. Heat then also shifts their frequencies, which is left out, and can change the value by a third or more.", "A separate calculation of its harmonic spectrum, by frozen waves, found no imaginary mode at its own wavevectors.", "The remaining notes are on the crystal's structure and ground state.", "The crystal lies 52 meV per atom above another structure of this formula, one from the Materials Project in space group Pnma."]}, "run_times": {"this_property": ["Drawing of randomly displaced supercells: 2 s on 4 vCPUs (AMD EPYC).", "r²SCAN single point, 64 runs: from 7 s (90 atoms, 2 k-points) to 28 s (90 atoms, 2×2×2 k-mesh) on 16 vCPUs, summing to 13 min.", "r²SCAN single point, 18 runs: from 17 s (54 atoms, 4 k-points) to 29 s (72 atoms, 2 k-points) on 4 vCPUs, summing to 6.8 min.", "r²SCAN DFPT permittivity and Born charges with their ground state (18 atoms, 48 k-points, further k-points of its own for the field's response): 32 s on 16 vCPUs (AMD EPYC).", "phono3py and FourPhonon, phonon Boltzmann transport with three-phonon scattering and randomly sampled four-phonon processes, after a fit of force constants to given forces (18 atoms, 441 three-phonon q-points): 5.8 min on 16 vCPUs (Intel Xeon).", "Together these used 5.6 vCPU-hours."]}}